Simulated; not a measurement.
{"subject": "Segregation of Si in place of Al to the metastable form of the coincidence interface of Al-terminated θ-CuAl2(001) with N-terminated WC-type TaN(0001)", "series": ["Guests in place of Al at the metastable form of the coincidence interface of Al-terminated θ-CuAl2(001) with N-terminated WC-type TaN(0001), in which the guest changes", "Si in place of Al at the interfaces of CuAl2 (θ phase), in which the other material or the faces that meet changes"], "method": "Plane-wave PAW r²SCAN, at a cutoff of 510 eV, with no spin–orbit coupling, zero-point energy or entropy. The periodic cell has 210 sites and one guest for every 1.08 nm² of the interface, 8.5 Å from its images. Its size is fixed, and its second interface, whose atoms are held, is 13.9 Å away across the CuAl2. The learned potential PET-MAD proposed forms at the interface from 86 starts. r²SCAN relaxed 7 of those forms, mostly the likeliest to be lowest. The perfect crystal, in a cell of 96 sites, was searched likewise. Throughout, the perfect crystal included, the guest replaces one Al atom. It may prefer another sort of site, which isn't compared here. A guest beside a vacancy wasn't tried, and a large one may lie lower there. Nor was it tried on the sites of the TaN or inside that, where it may lie lower. Relaxations ran to 0.015 eV/Å, looser than the program's default, on 4 k-points with a Gaussian smearing of 0.25 eV. Each energy is a single point on 24 k-points, at a smearing of 0.15 eV, with a search for lower electronic states, extrapolated to no smearing. In those the program solves a few k-points and interpolates to the rest, which isn't its default, and the search's trials take a coarser mesh. The other cells' meshes are about as dense. The other methods are such single points on r²SCAN's lowest structures, scaled to their own volume of CuAl2: PBEsol (480 eV, lengths × 1.0011) and RPBE (480 eV, lengths × 1.0199). Neighbours are an element's atoms up to 1.25 times as far as its nearest. A Bader charge is left out where the program warned that the basins are ill-defined. A segregation energy is a form's energy less that of the guest's lowest form in the perfect crystal, so a negative one means that the interface binds it. Whether the guest would dissolve or precipitate isn't tested.", "known_errors": "In our tests on 6 cases at interfaces, twice the area moved the lowest segregation energy by 0.04 eV on average (8% of the mean size, and at most 0.11 eV), and the change in the work of separation by 0.07 eV on average (8% of the mean size, and at most 0.18 eV). Harder searches on other potentials found a form over 0.05 eV lower, in the bulk or at the interface, in none of 20 random cases, and on the faces in 4 of 20. None of those tests had a compound wire or SiO2. ", "lab_check": "Too few measurements could be compared to pass or fail our segregation energies at interfaces. Against the only one, a loosely measured enthalpy at Al's interface with Al₂O₃, r²SCAN bound the guest too weakly, by 57% of the measured size.", "clean_interface": {"method": "r²SCAN", "surface_cells_of_wire_and_partner": [3, 15], "angle_between_their_shortest_lattice_vectors_deg": 15.0, "wire_strain_percent": 0, "partner_principal_strains_percent": [0.1, -3.7], "wire_thickness_A": 13.9, "partner_thickness_A": 9.8, "wire_atoms_in_a_full_layer": 18, "wire_atoms_added_at_the_interface": 15, "wires_outer_layers": [{"atoms": 14, "spacing_from_the_partners_first_layer_A": 1.09}], "pairs_across_the_interface": {"Al-N": {"shortest_A": 1.87, "within_2.3_A": {"pairs_per_nm2": 38.9, "mean_A": 1.99}}, "Al-Ta": {"shortest_A": 2.94, "within_3.49_A": {"pairs_per_nm2": 38.9, "mean_A": 3.05}}, "Cu-N": {"shortest_A": 3.08}, "Cu-Ta": {"shortest_A": 4.49}}, "work_of_separation_J_m2": 5.51, "parted_face": "The faces keep the interface's own arrangement or number of atoms, so they aren't both perfect.", "work_of_adhesion_against_a_perfect_face_J_m2": 4.86, "work_of_parting_one_layer_within_the_wire_J_m2": 2.47, "found_by": "learned potentials' searches over translations and the number of the wire's formula units, with the lowest forms relaxed in r²SCAN. The orientation and termination were chosen, and the interface was kept sharp.", "antisites": "The clean interface already has Cu on or near sites of the crystal's Al (2.6 to 3.1 Å from the plane) and Al on a site of the crystal's Cu (3.6 Å from the plane). Sites here are named by their atoms in the clean cell. So a guest or vacancy in such an atom's place is really on the other sublattice, and its binding includes that antisite's removal, while the other element in its place restores the crystal's order."}, "doubts": ["Some of these results are doubtful; see the notes after them."], "in_the_perfect_crystal": [{"form": "in place of Al", "r²SCAN": {"site_without_the_guest": {"neighbours": "4 Cu at a mean 2.56 Å and 11 Al at a mean 3.04 Å", "Voronoi_volume_A3": 15.6}, "guest_to_neighbours_A": {"Cu": [2.51, 2.51, 2.51, 2.52], "Al": [2.57, 2.82, 2.82, 3.11, 3.11, 3.11, 3.11]}, "guest_Voronoi_volume_A3": 15.1, "largest_move_of_the_host_A": 0.14, "guest_Bader_charge_e": -0.69}}], "at_the_interface": [{"form": "in place of Al, 2.7 Å from the plane", "such_places_per_nm2": 0.93, "r²SCAN": {"site_without_the_guest": {"neighbours": "5 Cu at a mean 2.51 Å, 6 Al at a mean 2.85 Å and 3 N at a mean 3.81 Å", "Voronoi_volume_A3": 14.1}, "guest_to_neighbours_A": {"Cu": [2.36, 2.4, 2.42, 2.48, 2.53], "Al": [2.4, 2.65, 2.75, 2.98]}, "guest_Voronoi_volume_A3": 13.4, "largest_move_of_the_host_A": 0.35, "guest_Bader_charge_e": -0.98, "segregation_energy_eV": -0.42}}, {"form": "in place of Al, 2.7 Å from the plane", "such_places_per_nm2": 0.93, "r²SCAN": {"site_without_the_guest": {"neighbours": "3 Cu at a mean 2.60 Å and 8 Al at a mean 2.79 Å", "Voronoi_volume_A3": 14.9}, "guest_to_neighbours_A": {"Cu": [2.44, 2.51, 2.83], "Al": [2.57, 2.61, 2.68, 2.69, 2.72, 2.76, 2.78]}, "guest_Voronoi_volume_A3": 14.4, "largest_move_of_the_host_A": 0.17, "guest_Bader_charge_e": -1.68, "segregation_energy_eV": -0.38}}, {"form": "in place of Al, 3.6 Å from the plane", "such_places_per_nm2": 0.93, "r²SCAN": {"site_without_the_guest": {"neighbours": "6 Cu at a mean 2.52 Å and 5 Al at a mean 2.82 Å", "Voronoi_volume_A3": 13.5}, "guest_to_neighbours_A": {"Cu": [2.3, 2.38, 2.39, 2.4, 2.42], "Al": [2.66, 2.68, 2.68, 2.71, 3.23]}, "guest_Voronoi_volume_A3": 12.8, "largest_move_of_the_host_A": 0.2, "guest_Bader_charge_e": -0.61, "segregation_energy_eV": -0.31}}, {"form": "in place of Al, 2.7 Å from the plane", "such_places_per_nm2": 0.93, "r²SCAN": {"site_without_the_guest": {"neighbours": "4 Cu at a mean 2.57 Å and 8 Al at a mean 2.88 Å", "Voronoi_volume_A3": 15.0}, "guest_to_neighbours_A": {"Cu": [2.44, 2.51, 2.52, 2.62], "Al": [2.55, 2.73, 2.74, 2.86, 2.93, 2.97, 3.13]}, "guest_Voronoi_volume_A3": 14.6, "largest_move_of_the_host_A": 0.15, "segregation_energy_eV": -0.15}}, {"form": "in place of Al, 2.8 Å from the plane", "such_places_per_nm2": 0.93, "r²SCAN": {"site_without_the_guest": {"neighbours": "2 Cu at a mean 2.54 Å and 10 Al at a mean 2.86 Å", "Voronoi_volume_A3": 15.4}, "guest_to_neighbours_A": {"Cu": [2.34, 2.57], "Al": [2.57, 2.69, 2.74, 2.8, 2.81, 2.9, 2.94, 2.96, 3.07, 3.16]}, "guest_Voronoi_volume_A3": 14.9, "largest_move_of_the_host_A": 0.16, "segregation_energy_eV": -0.07}}, {"form": "in place of Al, 2.8 Å from the plane (the roomiest site)", "such_places_per_nm2": 0.93, "r²SCAN": {"site_without_the_guest": {"neighbours": "2 Cu at a mean 2.62 Å and 10 Al at a mean 2.91 Å", "Voronoi_volume_A3": 16.5}, "guest_to_neighbours_A": {"Cu": [2.55, 2.6], "Al": [2.65, 2.66, 2.67, 2.74, 2.8, 2.85, 2.86, 2.96]}, "guest_Voronoi_volume_A3": 15.9, "largest_move_of_the_host_A": 0.16, "segregation_energy_eV": 0.01}}, {"form": "in place of Al, 0.5 Å from the plane (the tightest site)", "such_places_per_nm2": 0.93, "r²SCAN": {"site_without_the_guest": {"neighbours": "3 N at a mean 1.98 Å, 2 Cu at a mean 2.50 Å and 7 Al at a mean 2.84 Å", "Voronoi_volume_A3": 10.7}, "guest_to_neighbours_A": {"N": [1.9, 1.91, 1.92], "Cu": [2.39, 2.45]}, "guest_Voronoi_volume_A3": 10.0, "largest_move_of_the_host_A": 0.09, "guest_Bader_charge_e": 1.54, "segregation_energy_eV": 1.04}}], "lowest_form": {"segregation_energy_eV": {"r²SCAN": -0.42, "PBEsol": -0.29, "RPBE": -0.31}, "agreement": "The methods agree on the sign. In r²SCAN, PBEsol and RPBE the interface binds the guest. They span 0.13 eV, or 31% of the largest."}, "cohesion": {"method": "The cell is parted between its two materials by 13 Å of vacuum, with a dipole correction, and relaxed. The change in the work of separation is the guest's energy on the faces less that in its lowest form at the interface (Rice and Wang's measure), so a positive one strengthens it and a negative one embrittles it. This is ideal brittle parting, with no plasticity, and it matters only as far as the guest gathers there. r²SCAN relaxed 9 of the potential's forms on the faces. The two materials stay joined at the cell's second interface.", "lab_check": "This sort missed its lab check, of the sign of a guest's effect on adhesion. With the guest in the lowest form that counted on either face, r²SCAN (in some cases r²SCAN+rVV10) had the right sign in 12 of 13 cases where it lowers a measured adhesion, and in 6 of 11 where it raises one (3 of 11 before we found values on oxides' faces unsound, and stopped counting them). With the guest kept on the wire's face those were 9 of 13 and 9 of 11. Most of the measurements are loose, and a bare face can be far more reactive than a real one.", "doubts": ["Some of these results are doubtful; see the notes after them."], "with_the_guest_on_the_face_of_the_wire": {"form": "in place of Al, 1.4 Å beneath the outermost plane of the face of CuAl2, though open to the vacuum", "r²SCAN": {"site_without_the_guest": {"neighbours": "7 Al at a mean 2.84 Å"}, "guest_to_neighbours_A": {"Al": [2.54, 2.56, 2.59, 2.65, 2.67, 2.81]}, "largest_move_of_the_host_A": 0.25, "change_in_work_function_eV": 0.04, "segregation_energy_eV": -0.47}, "change_in_work_of_separation_eV_per_guest": {"r²SCAN": -0.05, "PBEsol": -0.04, "RPBE": -0.08}, "at_this_coverage": {"r²SCAN": {"J_m2": -0.01, "percent_of_the_clean_work": -0.1}}, "agreement": "In RPBE it lowers the work of this parting, which may not be the easiest. In r²SCAN and PBEsol the value is within 0.05 eV of zero. They span 0.04 eV, or 50% of the largest."}, "with_the_guest_on_the_face_of_the_other_material": "No form there counted, so there's no value, though that parting may be the easier one.", "notes_on_the_results": {"doubts": ["Relaxed again without the guest, the host of the form on the CuAl2 ends in another form, 0.29 eV below the clean parted cell in r²SCAN. The guest's energies there count from that host. If it takes that form only once the guest has gone, they're too high by as much.", "A form on the faces that relaxed about 0.1 eV lower isn't counted, since in it the host slid or rebuilt.", "The host's moves on the faces count from a stored cell, which moves by up to 1.5 Å with no guest.", "The clean CuAl2 parts more easily within itself, so this isn't where the joint would break, and its own atoms may also gain by staying on the other face.", "So its faces are metastable, and the value of a guest that disturbs them is unsure by up to about 1.8 eV."]}}, "structure": {"about": "The lowest form at the interface, relaxed in r²SCAN, in Å, from the guest outwards. The interface is normal to z.", "cell": [[6.001, 6.001, 0.0], [-12.001, 6.001, 0.0], [1.547, -1.258, 23.651]], "atoms": "Si 0.00 0.00 0.00; Cu 1.36 -1.55 -1.15; Al -0.90 -0.24 2.21; Cu 0.39 2.37 -0.02; Cu -1.57 1.43 -1.17; Cu 2.45 0.34 0.14; Cu -0.87 -2.32 -0.51; Al -0.70 -0.63 -2.47; Al -2.68 -0.58 -0.07; Al 1.27 1.72 2.07; Al 1.98 -1.06 2.10; N 0.74 0.21 3.17; Al 2.28 0.48 -2.38; Al 0.36 2.49 -2.51; Al -1.69 2.66 2.02; N -2.07 1.06 3.11; N -1.33 -1.72 3.25; Cu 3.26 -2.31 0.15; Cu 2.79 2.90 0.06; Al -2.81 -2.16 2.18; Cu 1.36 -1.53 -3.62; Cu -1.62 1.46 -3.61; Cu -3.49 2.45 0.02; Al -3.69 0.66 2.04; Al 0.44 -3.52 -2.47; N -0.07 3.02 3.14; Al -1.32 4.17 -0.21; Al -2.68 -2.50 -2.41; Al -3.65 0.48 -2.39; N 1.58 -2.55 3.23; Cu 1.25 -4.35 -0.23; Al 4.01 0.99 2.04; N 2.75 2.21 3.19; Al 4.45 1.41 -0.95; Al 0.43 0.51 -4.77; N 3.54 -0.58 3.22; Ta 0.32 -1.39 4.61; Al 3.35 -2.64 -2.34; Ta -0.47 1.44 4.62; Al -2.70 3.45 -2.34; Al 2.63 -3.71 2.07; Cu -4.78 -1.56 -1.18; Ta 2.33 0.62 4.65; N -4.11 -0.98 3.13; Ta -2.49 -0.56 4.64; Al -0.70 -2.53 -4.69; Al -2.55 -0.66 -4.69; Cu 5.38 -0.41 0.18; Al -5.38 0.56 -0.16; Al 4.71 -1.77 2.14; N -2.87 3.84 3.15; Al 2.36 2.36 -4.71; Cu 4.38 1.40 -3.50; Al 3.41 -0.60 -4.62; Ta -1.66 -3.37 4.61; Ta 1.52 3.43 4.63; Al 5.45 -0.72 -2.30; Al -0.63 3.50 -4.81; Al -4.49 3.44 2.07; Ta 3.13 -2.18 4.66; Ta -3.27 2.24 4.62; N -4.88 1.82 3.16; Cu -4.67 -1.51 -3.65; N 0.72 0.23 6.08; Al 3.84 -4.85 -0.21; Al -5.69 -1.38 2.01; Ta 1.10 -4.15 4.60; Cu -1.56 1.39 -5.99; N 4.33 -3.38 3.19; Al -2.51 5.47 2.03; Cu 1.39 -1.45 -6.03; Ta -1.28 4.23 4.62; Al -3.72 2.34 -4.64; Al 2.34 -3.56 -4.80; Al 2.31 -5.47 -2.46; Al 5.76 -2.83 -0.09; N -1.28 -1.77 6.07; N -2.08 1.04 6.06; N 5.50 1.37 3.22; Al -5.59 2.32 -2.48; N 2.31 -5.36 3.14; N 1.51 -2.57 6.08; N -0.08 3.03 6.06; Ta 5.13 -0.18 4.66; Al -6.52 1.44 2.09; Al 6.67 0.30 2.10; Ta -5.29 0.23 4.62; N 2.72 2.23 6.08; N 3.52 -0.56 6.10; Al -6.71 -0.51 -2.46; N 6.34 -1.39 3.19; Cu -4.59 4.46 -3.53; N -4.09 -0.97 6.06; Al 5.29 -2.44 -4.64; Al -0.38 -0.26 -7.47; Al 2.24 0.64 -7.13; Cu 4.38 1.28 -6.03; Al -5.72 0.40 -4.93; N -6.89 -0.18 3.15; Ta -0.47 1.42 7.52; Ta 0.32 -1.37 7.55; Al -2.57 5.48 -4.78; N -2.88 3.83 6.06; Al 0.43 -3.56 -6.84; Al -2.40 -2.50 -6.93; Cu -4.57 -1.70 -6.06; Al -3.65 0.43 -6.88; Ta 3.91 -4.97 4.63; Al 7.85 -0.98 -0.21; Ta 2.32 0.63 7.55; Ta -2.48 -0.57 7.53; Al 0.26 2.63 -7.52; N -4.88 1.83 6.06; Al 6.42 0.47 -4.74; Al -2.46 3.57 -6.77; Ta 5.93 -2.98 4.64; N 4.32 -3.38 6.08; Al 3.67 -2.04 -7.03; N 5.52 1.43 6.07; Ta 1.53 3.42 7.53; N 2.31 -5.36 6.07; Ta -1.68 -3.37 7.54; Ta 3.12 -2.17 7.55; Ta -3.28 2.23 7.52; Cu -7.66 1.45 -3.60; Ta 1.12 -4.17 7.53; Ta -1.28 4.22 7.52; Cu 1.56 -1.62 -8.51; Cu -1.86 1.68 -8.44; Cu -4.58 4.56 -5.99; N 6.33 -1.37 6.08; Al -5.37 2.44 -6.77; N 0.73 0.21 8.98; Ta 5.12 -0.17 7.55; N -6.89 -0.17 6.06; Ta -5.28 0.23 7.50; Cu -0.82 -2.44 -8.83; Ta 7.92 -0.97 4.63; N -1.28 -1.77 8.98; N -2.10 1.04 8.94; Al -2.58 -0.74 -9.06; N -0.08 3.03 8.95; N 1.51 -2.57 8.98; Cu 4.11 1.40 -8.57; N 2.72 2.24 8.98; N 3.52 -0.56 8.98; Al 5.81 -0.38 -7.79; Ta 3.92 -4.97 7.52; N -4.09 -0.97 8.94; Cu -5.00 -1.14 -8.48; Cu -1.49 4.23 -8.86; Cu -7.67 1.62 -6.14; Cu 0.88 -4.34 -8.97; Ta 5.92 -2.97 7.52; Cu -0.31 -0.40 -10.06; N -2.88 3.83 8.96; Cu 3.26 -3.71 -8.94; Al -4.36 1.62 -9.13; Al 2.18 0.35 -10.01; Cu -4.15 4.10 -8.49; N -4.88 1.84 8.93; N 4.31 -3.37 8.94; Ta -0.48 1.41 10.40; Ta 0.32 -1.38 10.51; N 5.52 1.44 8.98; Al -6.84 0.52 -8.16; N 2.32 -5.37 8.96; Ta -2.51 -0.52 10.42; Ta 2.34 0.62 10.49; Ta 7.92 -0.97 7.53; Cu -2.45 1.07 -10.68; N 6.33 -1.36 8.96; Ta 1.49 3.44 10.44; Ta -1.67 -3.37 10.46; Ta 3.13 -2.16 10.45; Al 1.23 -2.43 -10.81; Al 2.81 2.96 -10.40; Ta -3.32 2.24 10.46; Al -0.47 3.03 -10.78; Al 8.46 0.40 -7.41; N -6.89 -0.17 8.93; Ta 1.11 -4.16 10.44; Ta -1.24 4.22 10.42; Cu -6.50 3.21 -8.80; Ta -5.30 0.24 10.36; Ta 5.11 -0.19 10.46; Al 4.37 -1.74 -10.69; Al -4.55 -0.70 -10.85; N 0.73 0.28 11.80; Al -3.30 3.85 -10.83; N -1.39 -1.74 11.77; N -2.10 1.10 11.74; Al 5.13 1.41 -10.81; N 1.57 -2.60 11.80; N -0.09 2.95 11.83; Ta 3.93 -4.97 10.42; N 1.19 3.51 -11.64; Al 2.08 -5.31 -10.82; Ta 5.91 -2.97 10.38; N 3.54 -0.56 11.80; N 0.79 -4.12 -11.79; N -4.15 -0.91 11.79; N 4.78 -0.16 -11.80; Al -6.85 1.51 -10.73; N -4.97 1.83 11.76; N 4.34 -3.37 11.81; N 5.55 1.38 11.82; Ta 7.94 -1.00 10.44; N -4.35 5.12 -11.80; N -6.86 -0.17 11.78"}, "notes_on_the_results": {"doubts": ["The clean interface is only metastable. "]}, "run_times": ["relaxations with the learned potential PET-MAD, which propose the guest's sites, 3 runs (96 to 210 atoms): 100 to 2,283 s each on 16 vCPUs (AMD EPYC).", "r²SCAN relaxation, 2 runs (96 atoms): 94 to 146 s each on 8 vCPUs (AMD EPYC, Intel Xeon).", "r²SCAN single point, with a search for lower electronic states, in the DFT code, 2 runs (96 atoms): 359 to 673 s each on 8 vCPUs (AMD EPYC, Intel Xeon).", "PBEsol stresses of the perfect crystal, for its lattice, in the DFT code (6 atoms): 51 s on 16 vCPUs (AMD EPYC).", "PBEsol single point, with a search for lower electronic states, in the DFT code, 2 runs (96 atoms): 158 to 186 s each on 8 vCPUs (AMD EPYC, Intel Xeon).", "RPBE stresses of the perfect crystal, for its lattice, in the DFT code (6 atoms): 49 s on 16 vCPUs (AMD EPYC).", "RPBE single point, with a search for lower electronic states, in the DFT code, 2 runs (96 atoms): 235 to 246 s each on 8 vCPUs (AMD EPYC).", "r²SCAN relaxation, 18 runs (210 atoms): 372 to 2,165 s each on 16 vCPUs (AMD EPYC, AMD EPYC 9755, Intel Xeon, Intel Xeon 6975P-C).", "r²SCAN single point, with a search for lower electronic states, in the DFT code, 8 runs (210 atoms): 1,214 to 2,344 s each on 16 vCPUs (AMD EPYC, Intel Xeon).", "PBEsol single point, with a search for lower electronic states, in the DFT code (210 atoms): 1,605 s on 16 vCPUs (Intel Xeon).", "PBEsol single point, with a search for lower electronic states, in the DFT code, 2 runs (210 atoms): 39 to 62 s each on one H200.", "RPBE single point, with a search for lower electronic states, in the DFT code (210 atoms): 804 s on 16 vCPUs (Intel Xeon).", "RPBE single point, with a search for lower electronic states, in the DFT code, 2 runs (210 atoms): 31 to 64 s each on one H200.", "r²SCAN relaxation (210 atoms): 38 s on one H200.", "r²SCAN single point, with a search for lower electronic states, in the DFT code (210 atoms): 153 s on one H200.", "r²SCAN relaxation, 8 runs (210 atoms): 23 to 56 s each on one H100.", "r²SCAN single point, with a search for lower electronic states, in the DFT code, 4 runs (210 atoms): 157 to 167 s each on one H100.", "PBEsol single point, with a search for lower electronic states, in the DFT code, 3 runs (210 atoms): 65 to 67 s each on one H100.", "RPBE single point, with a search for lower electronic states, in the DFT code, 3 runs (210 atoms): 66 to 71 s each on one H100."]}